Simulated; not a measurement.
{"material": "amorphous SiO₂/largely crystalline HfO₂ with an oxide layer of 50% In and 50% La, at 10.9×10¹⁴ cations/cm²", "family": "thinner and thicker dipole layers between amorphous silica and largely crystalline hafnia", "design": {"dopant": "In", "codopant": "La", "share": 50, "cations": 12}, "added_cations_1e14_per_cm2": {"In": 5.44, "La": 5.44}, "method": "Learned potentials made this structure. NEP89 quenched the two films, and PET-MAD relaxed them, and then, with every mass set to 25 u, melted the middle of the stack at 5000 K, held it at 3200 K for 4.5 ps, cooled it to 1400 K in 9 ps and then to 100 K, and relaxed it. r²SCAN at 500 eV (PAW, Γ point, dipole correction) then relaxed it for up to 12 steps, towards 0.12 eV/Å. Atoms tagged 0 stayed where the potentials put them, and those tagged 2 moved as one body. The undoped stacks' and crystalline oxides' values were calculated beforehand in the DFT code, with the same PAW files. A threshold shift is the vacuum step of a blank, which is the same stack with a layer of HfO₂, less this stack's. The blank's layer has as many cations as this one. What HSE06 adds to the blank is taken from a blank with eight. No cell was tested for whether bonds still join the silica to the hafnia.", "check_against_measurements": "At this dose the method failed its check. With La, Al and Y, mean shifts from the blank were 0.37 V off, where predicting no shift gives 0.29, though the three came out in the measured order. From the stack with no layer, which wasn't the check's zero, they were 0.20 V off. The measured values were interpolated or scaled from other doses, and the other elements and quantities are unchecked at this one. No measured shift was compared for In. Measured with La alone, in other stacks: −55 mV for each 10¹⁴/cm² (Suarez-Segovia et al., IEEE Electron Device Letters), and −0.35 V from a cap of unknown dose (Sato et al., VLSI Symposium 2008).", "limits": "There is no silicon channel, gate metal or fixed charge, and the layer was put at the interface by hand. The potentials have no explicit long-range electrostatics. PET-MAD's energies favour large dipoles more than r²SCAN's do, so it probably exaggerates differences between layers. The slab's free faces can set its gap. The melt's height is fixed by an assumed volume for each oxide, which the added thickness mostly repeats.", "note": "This is one small glass. Its step scatters from glass to glass by 0.6 to 1.2 V, depending on the layer, so only the mean of many is a prediction. A state's shares are as the DFT code divides it among the atoms, and another division would give other shares.", "zero_of_the_shifts": "The blank only adds HfO₂ to HfO₂, which should shift nothing, yet its vacuum step lies 0.41 ± 0.05 V from that of the stack with no layer, for an unknown cause. So the zero of these shifts is unsure by about that much, and those from the blank were mostly more negative than the measured ones.", "threshold_shift_of_all_cells_V": {"mean": -0.712, "standard_error": 0.066, "cells": 126, "mean_from_the_stack_with_no_layer": -0.309}, "r2SCAN": {"vacuum_step_hafnia_less_silica_eV": -0.115, "slab_gap_eV": 3.319, "highest_filled_state_shares": {"O": 0.95, "Si": 0.0, "Hf": 0.01, "La": 0.03, "In": 0.01}, "lowest_empty_state_shares": {"O": 0.57, "Si": 0.03, "Hf": 0.05, "La": 0.04, "In": 0.3}, "threshold_shift_V": -1.755, "largest_force_left_eV_per_angstrom": 0.105, "dopants": {"In": {"effective_coordination_number": 4.86, "oxygen_bond_angstrom": 2.153, "share_of_its_oxygens_on_Si": 0.19, "share_of_its_oxygens_on_Hf": 0.73}, "La": {"effective_coordination_number": 5.21, "oxygen_bond_angstrom": 2.422, "share_of_its_oxygens_on_Si": 0.52, "share_of_its_oxygens_on_Hf": 0.48}}, "Si_O_Si_bridges": 39, "oxygens_on_one_Si": 17, "O_O_bonds": 0}, "structure_from_the_learned_potentials": {"cell_angstrom": [10.5, 10.5, 30.0], "elements": "O Si Si O Si Si O O O O O O O O Si Si O Si O O Si O Si O O O O O O O O O Si Si Si Si O Si O O O O O O O O O Si Si Si O O Si O Si Si Si O O Si O Si O O O O O O O O Si O O O O Hf O Hf Hf O O Hf O O Hf O O O O O O O O O Hf O O O O Hf Hf O Hf Hf Hf O O Hf O Hf O O Hf Hf Hf O Hf O Hf Hf O Hf O O O O O O O O O O O O Hf O O Hf O O Hf Hf O O O O La In In In In La La La O In O O O O La O In O O O O O La O O O O O", "tags": "001111010100100111101010100001111000001110011111100001000101111000001001212112212111211222221112121212211222212222211212111111122121111222211212111111111111111111111111111111", "positions_angstrom": [[3.792, 8.636, 7.437], [7.759, 6.128, 5.704], [8.757, 0.953, 8.546], [7.684, 5.167, 16.642], [10.332, 8.845, 8.576], [0.511, 2.845, 15.354], [2.529, 9.743, 5.508], [4.034, 4.939, 9.577], [0.84, 8.974, 7.311], [9.698, 7.391, 8.684], [9.82, 1.981, 7.839], [0.315, 0.647, 5.819], [1.345, 3.89, 16.345], [5.934, 2.507, 5.413], [5.158, 8.145, 8.178], [6.513, 3.348, 11.206], [7.103, 2.084, 12.092], [3.122, 1.169, 8.894], [5.279, 1.588, 14.592], [5.305, 6.587, 7.795], [2.053, 9.565, 10.683], [7.894, 6.068, 7.315], [3.912, 4.794, 11.193], [7.062, 10.428, 5.367], [7.38, 4.595, 11.654], [6.581, 5.103, 5.255], [7.075, 1.338, 7.565], [5.059, 8.904, 5.13], [7.426, 7.683, 5.294], [8.816, 5.195, 9.685], [5.113, 8.168, 9.792], [5.924, 0.54, 10.214], [8.72, 5.488, 11.325], [0.003, 4.905, 5.842], [1.467, 10.311, 6.592], [2.9, 5.617, 5.637], [6.392, 8.9, 7.435], [5.436, 4.038, 5.721], [6.468, 2.992, 9.6], [0.855, 3.26, 13.826], [8.385, 6.972, 11.825], [0.161, 3.307, 5.689], [8.515, 2.015, 5.516], [4.967, 3.59, 11.678], [0.608, 9.324, 9.924], [8.557, 1.186, 10.105], [2.593, 2.297, 9.883], [8.22, 0.863, 11.773], [5.946, 1.552, 9.009], [7.073, 1.446, 5.947], [10.377, 5.223, 7.441], [4.625, 1.343, 8.145], [3.629, 8.592, 5.801], [10.069, 4.848, 11.927], [6.535, 8.962, 5.796], [9.963, 1.967, 6.219], [4.356, 5.309, 8.06], [2.723, 8.094, 10.961], [9.2, 5.596, 5.121], [4.679, 0.502, 15.712], [3.178, 10.267, 9.742], [4.317, 7.786, 11.167], [9.11, 9.929, 8.248], [1.372, 5.433, 5.169], [4.016, 4.548, 5.049], [2.956, 5.472, 7.262], [5.168, 4.098, 7.336], [2.117, 0.875, 7.666], [9.666, 1.059, 12.418], [3.246, 7.139, 5.229], [9.157, 5.873, 8.294], [4.493, 6.252, 11.678], [4.362, 7.415, 24.951], [9.141, 10.069, 16.483], [0.865, 10.229, 24.906], [6.0, 0.005, 20.856], [6.383, 9.48, 19.143], [0.864, 3.61, 23.416], [4.365, 8.861, 23.429], [7.592, 8.123, 17.383], [6.117, 5.024, 22.934], [7.938, 7.744, 19.549], [2.482, 9.184, 19.104], [3.088, 5.946, 15.098], [4.364, 3.609, 23.418], [1.85, 8.062, 13.803], [9.479, 6.698, 18.254], [6.116, 10.274, 22.944], [0.864, 4.975, 24.891], [7.862, 10.229, 24.905], [7.866, 4.976, 24.891], [2.615, 5.023, 22.935], [6.029, 6.748, 19.635], [8.147, 6.19, 20.744], [2.533, 4.887, 20.649], [7.862, 2.171, 24.946], [9.765, 8.854, 19.419], [7.862, 7.416, 24.949], [9.222, 8.43, 14.377], [6.113, 6.271, 24.521], [7.454, 10.325, 17.496], [4.362, 2.169, 24.949], [0.864, 8.863, 23.431], [3.077, 5.153, 16.96], [9.469, 7.974, 16.4], [2.615, 2.495, 23.133], [9.614, 7.748, 23.139], [7.864, 8.862, 23.43], [9.613, 10.275, 22.949], [6.259, 5.027, 20.778], [6.113, 7.748, 23.138], [2.614, 10.276, 22.946], [9.613, 6.27, 24.521], [9.612, 1.028, 24.53], [2.614, 6.271, 24.521], [4.375, 4.302, 21.3], [9.701, 4.839, 20.812], [0.864, 2.171, 24.945], [9.987, 4.938, 17.173], [6.114, 1.024, 24.528], [0.915, 0.86, 20.142], [1.002, 7.503, 19.053], [9.494, 3.229, 15.912], [3.016, 3.977, 18.89], [4.374, 1.057, 20.177], [4.383, 9.112, 21.232], [7.88, 8.997, 21.246], [9.613, 2.496, 23.135], [4.368, 10.227, 24.903], [6.155, 3.656, 19.354], [4.365, 4.975, 24.891], [2.874, 6.707, 19.924], [0.56, 6.225, 20.547], [9.046, 0.748, 18.855], [2.503, 10.311, 20.782], [9.615, 5.023, 22.933], [6.112, 2.496, 23.134], [7.863, 3.61, 23.416], [2.615, 7.749, 23.139], [0.901, 9.146, 21.373], [9.604, 10.365, 20.753], [2.614, 1.026, 24.528], [6.877, 1.8, 17.614], [0.864, 7.415, 24.95], [4.886, 8.653, 12.417], [3.91, 1.156, 16.987], [1.082, 5.853, 13.743], [7.947, 2.518, 19.398], [4.362, 7.976, 19.273], [4.534, 2.539, 18.49], [3.871, 7.871, 14.458], [0.577, 9.965, 13.917], [0.633, 0.321, 17.734], [0.905, 2.788, 11.552], [7.888, 3.774, 21.316], [7.473, 8.11, 13.288], [0.846, 1.268, 15.561], [0.725, 8.56, 17.102], [7.404, 10.077, 12.345], [9.471, 3.932, 18.968], [6.778, 3.236, 15.833], [4.785, 4.04, 16.751], [6.229, 6.623, 16.644], [2.48, 4.537, 11.83], [1.34, 5.911, 17.834], [0.904, 3.763, 21.304], [4.304, 6.932, 17.355], [5.995, 10.147, 16.18], [4.986, 0.502, 12.466], [5.985, 7.384, 14.652], [1.88, 0.023, 11.971], [7.702, 1.056, 20.932], [10.126, 6.19, 15.588], [3.784, 9.996, 14.75]]}, "structure_after_r2SCAN": {"cell_angstrom": [10.5, 10.5, 30.0], "elements": "O Si Si O Si Si O O O O O O O O Si Si O Si O O Si O Si O O O O O O O O O Si Si Si Si O Si O O O O O O O O O Si Si Si O O Si O Si Si Si O O Si O Si O O O O O O O O Si O O O O Hf O Hf Hf O O Hf O O Hf O O O O O O O O O Hf O O O O Hf Hf O Hf Hf Hf O O Hf O Hf O O Hf Hf Hf O Hf O Hf Hf O Hf O O O O O O O O O O O O Hf O O Hf O O Hf Hf O O O O La In In In In La La La O In O O O O La O In O O O O O La O O O O O", "tags": "001111010100100111101010100001111000001110011111100001000101111000001001212112212111211222221112121212211222212222211212111111122121111222211212111111111111111111111111111111", "positions_angstrom": [[3.792, 8.636, 7.437], [7.759, 6.128, 5.704], [8.755, 0.944, 8.531], [8.194, 5.143, 16.278], [10.325, 8.838, 8.571], [0.997, 2.822, 15.058], [2.529, 9.743, 5.508], [4.107, 4.915, 9.556], [0.84, 8.974, 7.311], [9.699, 7.381, 8.688], [9.82, 1.981, 7.839], [0.315, 0.647, 5.819], [1.87, 3.787, 16.075], [5.934, 2.507, 5.413], [5.158, 8.145, 8.178], [6.537, 3.368, 11.181], [7.156, 2.115, 12.045], [3.147, 1.14, 8.874], [5.598, 1.606, 14.442], [5.305, 6.587, 7.795], [2.101, 9.541, 10.604], [7.894, 6.068, 7.315], [3.972, 4.807, 11.157], [7.062, 10.428, 5.367], [7.384, 4.629, 11.638], [6.581, 5.103, 5.255], [7.075, 1.338, 7.565], [5.059, 8.904, 5.13], [7.426, 7.683, 5.294], [8.817, 5.098, 9.624], [5.14, 8.167, 9.779], [5.954, 0.547, 10.184], [8.724, 5.499, 11.238], [0.003, 4.905, 5.842], [1.467, 10.311, 6.592], [2.9, 5.617, 5.637], [6.392, 8.9, 7.435], [5.436, 4.038, 5.721], [6.482, 3.011, 9.574], [1.243, 3.28, 13.544], [8.387, 7.029, 11.525], [0.161, 3.307, 5.689], [8.515, 2.015, 5.516], [4.99, 3.594, 11.659], [0.619, 9.309, 9.91], [8.599, 1.199, 10.081], [2.649, 2.274, 9.855], [8.272, 0.902, 11.74], [5.946, 1.572, 9.003], [7.073, 1.446, 5.947], [10.377, 5.223, 7.441], [4.625, 1.343, 8.145], [3.629, 8.592, 5.801], [10.065, 4.889, 11.871], [6.535, 8.962, 5.796], [9.963, 1.967, 6.219], [4.356, 5.309, 8.06], [2.739, 8.055, 10.897], [9.2, 5.596, 5.121], [5.121, 0.487, 15.564], [3.211, 10.201, 9.632], [4.347, 7.791, 11.153], [9.107, 9.921, 8.227], [1.372, 5.433, 5.169], [4.016, 4.548, 5.049], [2.956, 5.472, 7.262], [5.168, 4.098, 7.336], [2.117, 0.875, 7.666], [9.708, 1.174, 12.382], [3.246, 7.139, 5.229], [9.157, 5.873, 8.294], [4.531, 6.258, 11.652], [4.968, 7.358, 24.481], [9.715, 9.986, 15.974], [1.47, 10.173, 24.436], [6.596, -0.012, 20.424], [6.981, 9.461, 18.718], [1.47, 3.553, 22.946], [4.97, 8.804, 22.959], [8.127, 8.082, 16.965], [6.722, 4.968, 22.464], [8.504, 7.705, 19.121], [3.063, 9.205, 18.651], [3.369, 5.886, 14.708], [4.969, 3.552, 22.948], [2.108, 8.193, 13.75], [9.995, 6.632, 17.894], [6.721, 10.218, 22.474], [1.469, 4.918, 24.421], [8.467, 10.172, 24.435], [8.472, 4.919, 24.421], [3.22, 4.967, 22.465], [6.594, 6.659, 19.013], [8.674, 6.165, 20.331], [3.1, 4.9, 20.23], [8.467, 2.114, 24.477], [10.327, 8.811, 18.988], [8.467, 7.359, 24.479], [9.565, 8.206, 14.022], [6.718, 6.214, 24.051], [8.046, 10.282, 17.058], [4.967, 2.112, 24.479], [1.47, 8.806, 22.961], [3.533, 5.1, 16.543], [9.985, 7.857, 16.061], [3.22, 2.438, 22.664], [10.22, 7.692, 22.669], [8.469, 8.806, 22.96], [10.218, 10.218, 22.479], [6.846, 4.988, 20.308], [6.718, 7.691, 22.668], [3.218, 10.219, 22.476], [10.218, 6.213, 24.051], [10.218, 0.971, 24.06], [3.219, 6.214, 24.051], [4.969, 4.278, 20.824], [10.28, 4.832, 20.387], [1.469, 2.115, 24.475], [10.554, 4.872, 16.858], [6.718, 0.967, 24.058], [1.504, 0.828, 19.724], [1.596, 7.511, 18.697], [9.998, 3.182, 15.635], [3.557, 3.975, 18.487], [4.955, 1.057, 19.838], [4.993, 9.061, 20.761], [8.467, 8.96, 20.8], [10.218, 2.439, 22.665], [4.973, 10.17, 24.433], [6.764, 3.611, 18.899], [4.97, 4.918, 24.421], [3.472, 6.724, 19.506], [1.148, 6.214, 20.169], [9.641, 0.682, 18.39], [3.11, 10.306, 20.349], [10.22, 4.967, 22.463], [6.717, 2.439, 22.664], [8.468, 3.554, 22.946], [3.22, 7.693, 22.669], [1.521, 9.075, 20.886], [10.186, 10.326, 20.301], [3.219, 0.969, 24.058], [7.484, 1.756, 17.142], [1.469, 7.359, 24.48], [4.911, 8.68, 12.36], [4.364, 1.115, 16.853], [1.362, 6.041, 13.328], [8.544, 2.455, 18.933], [4.936, 7.991, 18.791], [5.089, 2.584, 18.156], [4.141, 7.875, 14.484], [0.65, 9.984, 13.746], [1.297, 0.227, 17.342], [0.901, 2.829, 11.384], [8.47, 3.735, 20.849], [7.681, 8.113, 13.133], [1.367, 1.256, 15.224], [1.257, 8.464, 16.756], [7.516, 10.088, 12.287], [10.061, 3.862, 18.589], [7.342, 3.255, 15.395], [5.337, 4.139, 16.378], [6.685, 6.522, 16.383], [2.482, 4.609, 11.621], [1.869, 5.862, 17.51], [1.484, 3.739, 20.841], [4.692, 7.032, 16.832], [6.46, 10.114, 15.895], [5.008, 0.505, 12.457], [6.282, 7.316, 14.438], [1.976, 0.055, 11.842], [8.308, 1.021, 20.486], [10.638, 6.099, 15.275], [4.16, 9.998, 14.673]]}, "run_times": ["melt and quench of 2 cells with the learned potential PET-MAD, 64 runs (174 atoms): 2,218 to 4,965 s each on 4 vCPUs (AMD EPYC, Intel Xeon).", "r²SCAN relaxation, 128 runs (174 atoms): 149 to 1,180 s each on 16 vCPUs (AMD EPYC, Intel Xeon).", "HSE06 single point, 4 runs (174 atoms): 470 to 795 s each on 16 vCPUs (AMD EPYC, Intel Xeon)."]}